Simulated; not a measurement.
{"formula": "GeO", "space_group": "Pmn2_1", "property": "electric field gradients and quadrupole couplings", "method": {"name": "r²SCAN+rVV10", "program": "dft", "known_error": "In our tests on 74 crystals, 83 quadrupole couplings of various elements lay typically 10% from the measured ones, and within 25% four times in five, though small ones can be far off."}, "notes": ["The gradients are for atoms at rest. Vzz is the tensor's principal value of largest size. A coupling is the size of eQVzz/h, for the isotope's tabulated quadrupole moment Q (Stone, IAEA, INDC(NDS)-0833, 2021).", "The remaining notes are on the crystal's structure and ground state.", "The gap in r²SCAN+rVV10 is typically 20 to 30% too narrow, by our tests."], "caution": "The crystal's structure or ground state is in some doubt; see the notes after the results.", "structure": {"cell": {"a": 2.962, "b": 4.49, "c": 4.608}, "sites": [["Ge", "2a", 0, 0.2353, 0], ["O", "2a", 0, 0.988, 0.3402]], "relaxed_in": "r²SCAN+rVV10", "starting_structure": "a calculated one from the Alexandria database"}, "values": {"sites": {"Ge": {"Vzz_1e21_V_per_m2": -15.3, "asymmetry": 0.21, "isotope": "73Ge", "quadrupole_coupling_size_MHz": 72.3, "highest_NQR_line_MHz": 12.0}, "O": {"Vzz_1e21_V_per_m2": -10.2, "asymmetry": 0.22, "Vzz_axis": "at 80° to its shortest bond (to Ge)", "isotope": "17O", "quadrupole_coupling_size_MHz": 6.33, "highest_NQR_line_MHz": 1.88}}}, "ground_state": {"method": "r²SCAN+rVV10", "program": "dft", "energy_above_hull_meV_per_atom": 212, "magnetic_order": "none"}, "notes_on_the_results": {"notes": ["By Löwdin's projections, O's p orbital along the axis of Vzz holds 1.84 electrons, and the two across it 1.56 each on average. These counts move charge from anions to cations, so they compare only between sites with like neighbours, and to about 0.03 electron. In our tests such counts followed large changes of a gradient, but not always those of about 10%.", "The remaining notes are on the crystal's structure and ground state.", "Another structure of this formula, one built by analogy with a form of PbO, in space group Pca2_1, lies 42 meV per atom below the crystal."]}, "run_times": {"this_property": ["r²SCAN+rVV10 single point with electric field gradients (4 atoms, 616 k-points): 8 s on 4 vCPUs (AMD EPYC).", "r²SCAN+rVV10 single point (4 atoms, 616 k-points): 10 s on 4 vCPUs (AMD EPYC).", "Together these used 72 vCPU-seconds."]}}